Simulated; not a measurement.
{"formula": "Fr2LiTlBr6", "space_group": "Fm-3m", "property": "spin–orbit splittings at the band edges", "method": {"name": "r²SCAN with spin–orbit coupling", "program": "dft", "known_error": "In our tests on 11 semiconductors with no atom heavier than tellurium, r²SCAN's split-off energies were typically 5% under the measured ones (in Carrier and Wei, arXiv:cond-mat/0403409), while its gaps are usually too narrow, and its spin splittings have had only one test against measurement (Sakano et al., arXiv:1205.3005)."}, "notes": ["The bands, and so the gap, were made self-consistent with spin–orbit coupling, with no atom moved.", "The crystal has an inversion, which with time reversal keeps every level twofold, so no band's spins are split.", "The remaining notes are on the crystal's structure and ground state.", "Nearly all the compounds of Fr from which the hull is built are copies of like elements' compounds, so a missing competing phase is likelier than usual."], "caution": "The crystal's structure or ground state is in some doubt; see the notes after the results.", "structure": {"cell": {"a": 10.98}, "sites": [["Fr", "8c", 0.25, 0.25, 0.25], ["Li", "4a", 0, 0, 0], ["Tl", "4b", 0.5, 0.5, 0.5], ["Br", "24e", 0.249, 0, 0]], "relaxed_in": "r²SCAN+rVV10", "starting_structure": "a guess, made by putting other elements into another crystal's structure, with its cell estimated from like compounds, by learned potentials and a fit to DFT's volumes"}, "values": {"r²SCAN_gap_without_the_coupling_eV": 0.99, "r²SCAN_gap_with_the_coupling_eV": 0.91, "valence_top_at": "Γ", "conduction_bottom_at": "Γ", "valence_spin_splitting_meV": 0, "valence_spin_splitting_coefficient_α_eV_Å": 0, "conduction_spin_splitting_meV": 0, "conduction_spin_splitting_coefficient_α_eV_Å": 0}, "ground_state": {"method": "r²SCAN+rVV10", "program": "dft", "energy_above_hull_meV_per_atom": 3, "magnetic_order": "none"}, "notes_on_the_results": {"notes": ["Without the coupling, the valence edge at Γ is a threefold level. With it, the second pair of levels there lies under 1 meV lower than the first, and the third 159 meV lower. The closest fit to one threefold level has a split-off energy of 159 meV. That doesn't count as a value, since without the coupling another level lies only 277 meV beyond it, and may be among those pairs.", "Without the coupling, the conduction edge isn't a threefold level that lies clear of the other bands, so it gets no split-off energy.", "The remaining notes are on the crystal's structure and ground state.", "At its size, the gap in r²SCAN+rVV10 is typically 20 to 40% too narrow, by our tests, and can be under half the real one."]}, "run_times": {"this_property": ["r²SCAN single point, 2 runs (10 atoms): 3 s (3×3×3 k-mesh) and 4 s (5×5×5 k-mesh) on 4 vCPUs (AMD EPYC).", "r²SCAN single point with band energies, 2 runs (10 atoms, 4×4×4 k-mesh): 8 s (bands at 32 k-points) and 9 s (bands at 2 k-points) on 4 vCPUs.", "r²SCAN+SOC single point with band energies (10 atoms, 4×4×4 k-mesh, with a search for the band edges over many further k-points): 60 s on 16 vCPUs (Intel Xeon).", "Together these used 18 vCPU-minutes."]}}